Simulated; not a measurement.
{"formula": "LiEu4(CN2)3I3", "space_group": "P6_3/mmc", "property": "surface energy and band edges", "of": {"face": "(1 0 -1 1)", "terminations": ["Eu, with N at 0.11 Å beneath it as cut", "N, with Eu2N2 at 0.37 Å beneath it as cut"]}, "method": {"name": "r²SCAN on a slab", "program": "dft"}, "notes": ["The slab's two sides differ, so its energy and stress are their means, and any pair of numbers is in the order of the terminations.", "The slab is bare and stoichiometric. A learned potential (PET-OMat) chose its cut.", "The values leave out spin–orbit coupling.", "The remaining notes are on the crystal's structure and ground state.", "r²SCAN can make the volume of a compound of divalent Eu 5% too small.", "r²SCAN puts europium's filled 4f states too high, so the real gap may be much wider than r²SCAN's.", "The ground state's band edges weren't searched for again with spin–orbit coupling, so its gap with that may be too wide. The ground state's two gaps alone don't show whether spin–orbit coupling has inverted the bands.", "With spin–orbit coupling a gap in r²SCAN is usually too narrow, unless the bands are inverted, so it needn't be nearer the real one than the gap without.", "r²SCAN can choose the wrong magnetic order, or give one to a crystal that really has none."], "caution": "Some of these results are doubtful; see the notes after them.", "structure": {"cell": {"a": 10.698, "c": 6.769}, "sites": [["Li", "2a", 0, 0, 0], ["Eu", "2c", "1/3", "2/3", 0.25], ["Eu", "6h", 0.7868, 0.5736, 0.25], ["C", "6g", 0.5, 0, 0], ["N", "12k", 0.4342, 0.8684, 0.5241], ["I", "6h", 0.1309, 0.2618, 0.25]], "relaxed_in": "r²SCAN", "starting_structure": "a measured one from the Crystallography Open Database", "slab": {"atoms": 102, "thickness_A": 16.4, "surface_cell": {"a": 10.7, "b": 12.66, "gamma": 65.0}}}, "values": {"mean_surface_energy_J_per_m2": null, "ionisation_energy_eV": null, "electron_affinity_eV": null}, "ground_state": {"method": "r²SCAN", "program": "dft", "energy_above_hull_meV_per_atom": 0, "magnetic_order": "ferromagnetic"}, "notes_on_the_results": {"notes": ["Those differ slightly, which adds to the error of any difference between the runs, and can by itself fail a check.", "As cut, the slab has an electric field inside, from a polar cut or from charge that passes between its sides, and it wasn't relaxed. Another termination of this face needn't have one. Such a field tilts a slab's levels, and makes its energy depend on its thickness. So its figures are unreliable, and none is given as a value.", "The cut breaks 7.3 Eu–N (2.57 to 2.63 Å), 6.5 Eu–I (3.45 to 3.71 Å) and 2.4 Li–I (2.96 Å) bonds per nm², besides 0.8 Eu–I (3.75 Å) contacts, for the two new faces together."], "on_the_method": {"known_error": "None applies, since it gives no value."}}, "run_times": {"this_property": ["The learned potential PET-OMat, first guess at the structure, which DFT may not use (34 atoms): 7 s on 4 vCPUs (AMD EPYC).", "The learned potential PET-OMat, screening and relaxations of candidate slabs, 7 runs: from 13 s (at most 96 atoms) to 11 min (at most 200 atoms, 7 faces) on 16 vCPUs, summing to 28 min.", "r²SCAN single point, 20 runs (spin-polarised): from 33 s (34 atoms, 81 k-points) to 14 min (68 atoms, 48 k-points, cell with vacuum) on 16 vCPUs, summing to 1.8 h.", "r²SCAN single point, 9 runs (spin-polarised, cell with vacuum): from 12 min (102 atoms, 25 k-points) to 44 min (170 atoms, 25 k-points) on 32 vCPUs, summing to 3.8 h.", "r²SCAN single point, with its SCF unconverged (102 atoms, 15 k-points, spin-polarised, cell with vacuum): 2.1 h on 16 vCPUs (AMD EPYC).", "r²SCAN single point (102 atoms, 15 k-points, spin-polarised, cell with vacuum): 6.8 h on 32 vCPUs (Intel Xeon).", "r²SCAN relaxation in a fixed cell, 7 runs (spin-polarised, cell with vacuum): from 3.5 min (68 atoms, 12 k-points, 6 steps) to 14 min (102 atoms, 9 k-points, 5 steps) on 16 vCPUs, summing to 64 min.", "r²SCAN relaxation in a fixed cell, 4 runs (spin-polarised, cell with vacuum): from 7.5 min (204 atoms, 4 k-points, 7 steps) to 37 min (170 atoms, 9 k-points, 6 steps) on 32 vCPUs, summing to 75 min.", "r²SCAN single point with band energies, 2 runs (spin-polarised): 28 s (34 atoms, 45 k-points, bands at 1 k-point) and 9.6 min (102 atoms, 48 k-points, bands at 14 k-points, cell with vacuum) on 16 vCPUs (AMD EPYC).", "r²SCAN single point with band energies (34 atoms, 12 k-points, bands at 1 k-point, spin-polarised): 32 s on 4 vCPUs (Intel Xeon).", "r²SCAN single point with band energies, 2 runs (spin-polarised, cell with vacuum): 28 min (204 atoms, 6 k-points, bands at 9 k-points) and 77 min (170 atoms, 25 k-points, bands at 14 k-points) on 32 vCPUs.", "HSE06 single point, 2 runs (spin-polarised): 51 s (34 atoms, 12 k-points) and 10 min (68 atoms, 6 k-points, cell with vacuum) on 16 vCPUs (AMD EPYC).", "HSE06 single point (102 atoms, 4 k-points, spin-polarised, cell with vacuum): 21 min on 32 vCPUs (Intel Xeon).", "HSE06 single point, with its SCF unconverged, 2 runs (102 atoms, 4 k-points, spin-polarised, cell with vacuum): 2.1 to 3.8 h each on 32 vCPUs.", "Together these used 731 vCPU-hours.", "These runs were for 6 cuts of its faces together."]}}